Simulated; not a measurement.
{"formula": "BaAgAsS3", "space_group": "C2/m", "property": "electric field gradients and quadrupole couplings", "method": {"name": "r²SCAN+rVV10", "program": "dft", "known_error": "In our tests on 74 crystals, 83 quadrupole couplings of various elements lay typically 10% from the measured ones, and within 25% four times in five, though small ones can be far off."}, "notes": ["The gradients are for atoms at rest. Vzz is the tensor's principal value of largest size. A coupling is the size of eQVzz/h, for the isotope's tabulated quadrupole moment Q (Stone, IAEA, INDC(NDS)-0833, 2021). A site's number counts its element's sites in the structure's order.", "The remaining notes are on the crystal's structure and ground state.", "r²SCAN+rVV10 puts Cu's and Ag's filled d levels too high, so such a compound's gap is typically 0.6 to 1.1 eV too narrow, and can close."], "structure": {"cell": {"a": 10.312, "b": 7.366, "c": 8.525, "beta": 112.69}, "sites": [["Ag", "4g", 0, 0.1975, 0], ["Ba", "4i", 0.2067, 0, 0.6695], ["As", "4i", 0.404, 0, 0.3109], ["S", "4i", 0.242, 0, 0.0547], ["S", "8j", 0.0412, 0.2549, 0.303]], "relaxed_in": "r²SCAN+rVV10", "starting_structure": "a calculated one from the Alexandria database"}, "values": {"sites": {"Ag": {"Vzz_1e21_V_per_m2": -11.4, "asymmetry": 0.77}, "Ba": {"Vzz_1e21_V_per_m2": -7.67, "asymmetry": 0.25, "isotope": "137Ba", "quadrupole_coupling_size_MHz": 43.8, "highest_NQR_line_MHz": 22.1}, "As": {"Vzz_1e21_V_per_m2": -19.4, "asymmetry": 0.14, "Vzz_axis": "at 51° to its shortest bond (to S)", "isotope": "75As", "quadrupole_coupling_size_MHz": 146, "highest_NQR_line_MHz": 73.3}, "S1": {"Vzz_1e21_V_per_m2": 15.5, "asymmetry": 0.27, "isotope": "33S", "quadrupole_coupling_size_MHz": 26.0, "highest_NQR_line_MHz": 13.2}, "S2": {"Vzz_1e21_V_per_m2": 14.8, "asymmetry": 0.42, "isotope": "33S", "quadrupole_coupling_size_MHz": 24.8, "highest_NQR_line_MHz": 12.8}}}, "ground_state": {"method": "r²SCAN+rVV10", "program": "dft", "energy_above_hull_meV_per_atom": 61, "magnetic_order": "none"}, "notes_on_the_results": {"notes": ["By Löwdin's projections, As's p orbital along the axis of Vzz holds 1.15 electrons, and the two across it 0.85 each on average. These counts move charge from anions to cations, so they compare only between sites with like neighbours, and to about 0.03 electron. In our tests such counts followed large changes of a gradient, but not always those of about 10%."]}, "run_times": {"this_property": ["r²SCAN+rVV10 single point with electric field gradients (12 atoms, 144 k-points): 10 s on 16 vCPUs (AMD EPYC).", "r²SCAN+rVV10 single point (12 atoms, 144 k-points): 20 s on 16 vCPUs (AMD EPYC).", "Together these used 8.0 vCPU-minutes."]}}